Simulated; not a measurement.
{"formula": "GdHoCu2O4", "space_group": "P-3m1", "property": "relaxed structure and formation energy", "method": {"name": "r²SCAN", "program": "our DFT code", "known_error": "On compounds of trivalent lanthanides with 4f in the core in our tests, it missed measured volumes by 1.5% and five formation enthalpies by 0.1 eV per atom on average. Its competing phases and elements may have used any of our builds. Put on one zero, their energies agreed within 0.13 meV per atom in nine of ten, but about one magnetic run in fifty ended in another state."}, "notes": ["A learned potential took the relaxation's first steps, and DFT finished it. No distortion of lower symmetry was looked for, except any that an order of spins or orbitals brings, so the crystal may be unstable against one.", "The hull is built from a list of measured and predicted phases of these elements, in the same method. Most of those were relaxed by a learned potential and then loosely by DFT, which in a few left the potential's cell as it was.", "A label such as O1 counts that element's sites, in the structure's order.", "Our list of phases has no other structure of this formula, so none was compared.", "Ho is calculated as trivalent, with its 4f electrons held in the core, so their moment and levels are left out. Its PAW file is pslibrary's, regenerated with an added f projector that was set by agreement with VASP.", "Holding 4f in the core leaves false steps in formation energy from one lanthanide to the next. In our tests against measurement, and relative to La₂O₃, the sesquioxides in plain r²SCAN are bound too weakly by 0.4 eV for each Pr, 0.25 for Nd and 0.1 for Sm, and too strongly by up to 0.1 for Tb to Er and 0.2 for Tm. Gd's and Lu's, with 4f in the valence, are 0.15 and 0.2 too weak on that scale. The steps are smaller in alloys. The energy above the hull mostly cancels these steps. r²SCAN binds monovalent Cu in oxides too weakly against divalent Cu and the metal, by about 0.1 eV for each Cu atom in our test against measurement. So it makes Cu₂O unstable against CuO and Cu, though the real one is stable. A frozen 4f shell overstates the lanthanides' contraction. In our r²SCAN tests against measured cells, insulators' volumes were typically 2% too large with Pr or Nd and 1 to 2% too small with Dy to Tm, against 0.5% too large with Y, La or Lu.", "Its gap is called direct or indirect in the zone of the magnetic cell, which is twice as large as the crystal's primitive cell and folds its bands.", "The gap in r²SCAN is usually too narrow, but the 4f levels that are left out, above all Pr's and Tb's, can really lie inside a wide gap, and make the real one narrower still.", "r²SCAN can choose the wrong magnetic order, or give one to a crystal that really has none."], "values": {"formation_energy_eV_per_atom": -2.561, "energy_above_hull_meV_per_atom": 27, "band_gap_eV": 2.96, "gap_is_direct": false, "least_direct_gap_eV": 3.01, "density_g_per_cm3": 6.87, "volume_Å3_per_atom": 15.51, "magnetic_order_without_the_4f_moments_of_Ho": "antiferromagnetic", "kind_of_order_is_decided_in_this_method": true, "net_moment_without_the_4f_moments_of_Ho_μB_per_formula_unit": 0.0, "dimensions_of_bonding": 3, "is_polar": false, "nearest_neighbours_Å": {"Cu–O": 1.81, "Ho–O": 2.28, "Gd–O": 2.31}, "neighbours": {"Gd": "6 O at 2.31 Å [GdO₆ octahedron, angles 79 to 101°]", "Ho": "6 O at 2.28 Å [HoO₆ octahedron, angles 78 to 102°]", "Cu": "2 O at 1.81 Å (180° apart)", "O1": "1 Cu at 1.81 Å and 3 Gd at 2.31 Å", "O2": "1 Cu at 1.81 Å and 3 Ho at 2.28 Å"}, "shortest_distances_of_other_pairs_Å": {"Ho–Cu": 3.47, "Gd–Cu": 3.52, "Gd–Gd": 3.56, "Ho–Ho": 3.56, "Cu–Cu": 3.56}, "lowest_mixture_of_other_formulas": [{"formula": "Gd7HoO12", "space_group": "I2_12_12_1", "share_of_atoms": 0.357, "formation_energy_eV_per_atom": -3.748, "structure_is_by_analogy": true}, {"formula": "Ho2O3", "space_group": "Ia-3", "share_of_atoms": 0.268, "formation_energy_eV_per_atom": -3.946, "structure_is_from": "the Materials Project"}, {"formula": "CuO", "space_group": "C2/c", "share_of_atoms": 0.25, "formation_energy_eV_per_atom": -0.771, "structure_is_from": "the Materials Project"}, {"formula": "Cu", "share_of_atoms": 0.125}], "energy_above_that_mixture_meV_per_atom": 27}, "structure": {"cell": {"a": 3.555, "c": 11.334}, "sites": [["Gd", "1a", 0, 0, 0], ["Ho", "1b", 0, 0, 0.5], ["Cu", "2d", "1/3", "2/3", 0.2527], ["O", "2d", "1/3", "2/3", 0.0934], ["O", "2d", "1/3", "2/3", 0.4121]], "relaxed_in": "r²SCAN", "before_relaxation": {"source": "a calculated one from the Open Quantum Materials Database", "space_group": "P-3m1", "cell": {"a": 3.511, "c": 11.439}, "sites": [["Gd", "1a", 0, 0, 0], ["Ho", "1b", 0, 0, 0.5], ["Cu", "2d", "1/3", "2/3", 0.252], ["O", "2d", "1/3", "2/3", 0.0938], ["O", "2d", "1/3", "2/3", 0.4102]]}}, "notes_on_the_results": {"notes": ["Through its 6 O, Gd shares edges with 6 Gd. Through its 6 O, Ho shares edges with 6 Ho. That count leaves out Cu.", "The formation energy is relative to ferromagnetic hcp Gd, hcp Ho (taken without spin, though weak 5d moments would lower that metal by about 20 meV per atom in r²SCAN with 4f frozen), fcc Cu and O₂ molecules."]}, "run_times": {"relaxation_and_ground_state": ["The learned potential PET-OMat, first guess at the structure, which DFT may not use (8 atoms): 5 s on 4 vCPUs (AMD EPYC).", "Our DFT code, r²SCAN single point, 8 runs (spin-polarised): from 10 s (8 atoms, 96 k-points, light settings) to 31 s (8 atoms, 576 k-points) on 4 vCPUs (Intel Xeon), summing to 2.7 min.", "Our DFT code, r²SCAN single point, 3 runs (spin-polarised): from 10 s to 22 s (both of those: 32 atoms, 24 k-points, light settings) on 16 vCPUs, summing to 47 s.", "Our DFT code, r²SCAN relaxation (8 atoms, 98 k-points, spin-polarised, 5 steps): 18 s on 4 vCPUs (Intel Xeon).", "Our DFT code, r²SCAN single point with band energies, 4 runs (16 atoms, 288 k-points, spin-polarised): from 29 s (bands at 15 k-points) to 66 s (bands at 30 k-points) on 16 vCPUs (Intel Xeon), summing to 3.2 min.", "Together these used 76 vCPU-minutes."]}}